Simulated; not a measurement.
{"step": "AlH(CH3)2* → AlH(CH3)* + CH3*", "covered_by": "PF3*, 2 in the cell, or 1.9 a nm²", "face": "RuAl(100)", "about": "Part of a network of reactions for the thermal atomic layer deposition of RuAl on itself. The slab was cut from the crystal at rev-vdW-DF2's lattice (a = 2.993 Å), and is 8.8 Å thick, with its lowest 57% of atoms held and Al outermost. In rev-vdW-DF2 it had the lowest surface energy of 8 endings of 5 low-index faces that aren't polar, each in its smallest cell, at chemical potentials midway between those of the film's equilibria with its two neighbouring solids. In rev-vdW-DF2's tests of this slab with Cl, CO and an adatom, a finer k-mesh than the energies' moved an energy of adsorption by up to 0.02 eV (0.9%), a wider cell (where the site was the same) by 0.02 eV (0.9%), and more held layers by 0.02 eV (1.2%), where the percentages are of those energies' mean size.", "method": "Plane-wave PAW DFT in our DFT code. rev-vdW-DF2 made the structures and vibrations, from starts that learned potentials proposed, and r²SCAN+rVV10, optB88-vdW and RPBE are single points on those structures. optB88-vdW is close kin to rev-vdW-DF2, so their agreement shows little. RPBE has no dispersion, so it binds large fragments too weakly, to the slab and to each other. A star marks what is adsorbed. Energies are electronic, with no zero-point energy unless they say so. PET-MAD ran with D3 dispersion. The slab is Al48Ru36, with its lowest 48 atoms held, in a cell of 1.07 nm² by 25 Å, with a dipole correction. Its k-mesh is 2×2 shifted for structures and 3×3 for energies, which are extrapolated from a Gaussian smearing of 0.2 eV. Each energy had a search for lower electronic states. rev-vdW-DF2's also tested for a magnet, and the other methods have spin only where it found one. In a bond or a structure the slab's atoms are marked (s) and the layer's (l), and z is from the slab's highest atom under the layer alone. Atoms count as bonded within 1.22 times the sum of their covalent radii plus 0.1 Å, and hollows of different stacking aren't told apart. Wavenumbers are with the slab held still, so by the reduced mass the stretch of a bond to one of its atoms is too low, by up to about half where that atom is much the lighter. The layer is held still too, so the stretch of a heavy atom's bond to one of its light atoms can be several times too low. The layer's copies are spectators, and whatever the equation names is added to them. Every structure has that same count, which stay whole on the slab but are arranged anew, and its energy is taken against the layer alone, as its own search arranged it, which needn't be the lowest way. What is added can squeeze the spectators into the rest of a small cell, which can cost more than on a wide face at this coverage. Only a metal atom that is added, bare or in a complex, may bond to spectators, and not if one of its ligands is their like. Any other bond to one counts as another species, and so as another step. Whether such a layer would form, or last at a process's temperature, isn't tested here. Each reactant and product is at its lowest found, in a cell of its own with the whole layer. But AlH(CH3)2* was sought by landing the free molecule, so a lower form may lie behind a barrier. A path may pass through such a form, and the values still count from the given one.", "the_layer_alone_in_rev-vdW-DF2": {"copies_by_their_bonds": {"F to 1 Al (×2); P to 4 Al": 2}}, "search": "The learned potential PET-MAD began 18 scans and 40 guesses with the bonds half made, tried tops in 80 further arrangements of the spectators, and refined the lowest. DFT tried 1 of its lowest paths, and a lower one may exist. Moves between sites, of the spectators too, are taken to be faster than the step.", "known_errors": ["Against 15 barriers of small molecules on Ru, Rh, Ir and NiAl, derived from measurements (three are those of functionals that match molecular beams, one of them RPBE), the mean absolute error was 0.41 eV (46% of the mean size) in rev-vdW-DF2, 0.50 (55%) in r²SCAN+rVV10, 0.35 (39%) in optB88-vdW and 0.16 (18%) in RPBE. On average rev-vdW-DF2 put the 7 from the gas 0.56 eV (77%) too low, the 5 splittings on the surface 0.29 eV (31%) too low and the 3 recombinations 0.28 eV (22%) too high. In rev-vdW-DF2, 29 differences between them of over 0.2 eV (0.87 on average) were 58% off, and 86% had the right sign. So rev-vdW-DF2 missed our pass mark (0.2 eV and 25%, with differences under 50% off and 85% right in sign). RPBE met it. Trends between faces are barely tested. No measured case had a halogen, a precursor or a large ligand, or was on Mo or a silicide.", "In all 26 whole reactions that were checked against tabulated enthalpies (of metal halides, carbonyls and RuO₄), all four methods put the way from the gaseous precursor to the film too far uphill, by a mean 1.6 to 1.9 eV a molecule (47% to 57% of the mean size). Their spread doesn't show this error, and how it's shared among the steps is unknown.", "That check is of clean faces. Among spectators only two values were checked, water's binding among O on Ru and CO's barrier to burning among O on Rh (with 0.44 of a layer, against the measured 0.5), and the mean absolute error was 0.18 eV (20% of the mean size) in rev-vdW-DF2, 0.33 (37%) in r²SCAN+rVV10, 0.18 (21%) in optB88-vdW and 0.27 (30%) in RPBE. These are too few for a pass.", "A lower arrangement may exist. A fragment that is no step's reactant has seldom had such a start.", "Of 161 random states and tops on covered faces, a search twice as long from another seed found one lower by over 0.1 eV for 29 (18%), by 1.12 eV at most, and only a higher one for 25. It found one for 1 of the 2 that had none.", "In 14 random cases with no spin in the narrower cells, VASP's r²SCAN+rVV10 gave the saddles' heights over their two ends within 0.008 eV of this program's on average (1.0% of their mean size), and 0.04 eV at worst."], "outcome": "The top is a saddle that was converged on DFT's forces, with a negative curvature along its mode. DFT relaxations from its two sides gave the structures before and after it. Those could stop at 0.05 eV/Å, so either may be a shelf and no true minimum.", "top_above_the_reactants_eV": {"covered": {"rev-vdW-DF2": 0.81, "r²SCAN+rVV10": 0.91, "optB88-vdW": 0.78, "RPBE": 0.8, "range": "0.13 eV, 16% of their mean size (0.13 eV without RPBE)"}, "clean": {"rev-vdW-DF2": 0.67, "r²SCAN+rVV10": 0.81, "optB88-vdW": 0.65, "RPBE": 0.69}}, "top_above_the_free_molecule_eV": {"covered": {"rev-vdW-DF2": -1.35, "r²SCAN+rVV10": -1.49, "optB88-vdW": -1.39, "RPBE": -0.51, "range": "0.98 eV, 83% of their mean size (0.14 eV without RPBE)", "signs": "agree"}, "clean": {"rev-vdW-DF2": -1.32, "r²SCAN+rVV10": -1.43, "optB88-vdW": -1.32, "RPBE": -0.59}}, "top_above_the_products_eV": {"covered": {"rev-vdW-DF2": 0.34, "r²SCAN+rVV10": 0.27, "optB88-vdW": 0.36, "RPBE": 0.49, "range": "0.22 eV, 60% of their mean size (0.09 eV without RPBE)"}, "clean": {"rev-vdW-DF2": 0.17, "r²SCAN+rVV10": 0.09, "optB88-vdW": 0.21, "RPBE": 0.34}}, "reaction_energy_eV": {"covered": {"rev-vdW-DF2": 0.47, "r²SCAN+rVV10": 0.64, "optB88-vdW": 0.42, "RPBE": 0.3, "range": "0.34 eV, 74% of their mean size (0.22 eV without RPBE)", "signs": "agree"}, "clean": {"rev-vdW-DF2": 0.5, "r²SCAN+rVV10": 0.72, "optB88-vdW": 0.45, "RPBE": 0.34}}, "rise_of_the_top_from_the_clean_face_eV": {"rev-vdW-DF2": -0.03, "r²SCAN+rVV10": -0.07, "optB88-vdW": -0.07, "RPBE": 0.09, "range": "0.16 eV, of values near zero (0.04 eV without RPBE)", "signs": "differ, but only by RPBE's"}, "entrance": "PET-MAD pressed the molecule through the layer onto the slab and lifted it off in several ways, and DFT relaxed only the highest point of the lowest one or two, with the height of its centre held and springs that keep its bonds from stretching far, which can raise it. A point whose layer then moved by over 0.8 Å is passed over, so the easiest way in may be lower. It lay 3.8 Å from the slab, and at -0.33 eV against the free molecule in rev-vdW-DF2. So no clear barrier over the gas was seen, but the potential may hide one further in. The layer moved by up to 0.3 Å in that relaxation, so a point further in may lie higher.", "rates": {"about": "By transition-state theory, at kT/h over the highest in free energy of the top and the two sides, with no tunnelling, diffusion or count of equivalent paths. Where two fragments meet, a constant is per site, and is to be multiplied by both coverages. The adsorbate's atoms vibrate harmonically on a rigid slab, with imaginary modes and those under 50 cm⁻¹ raised to that, which understates the entropy of what is loosely bound. They leave out the layer's own vibrations and the entropy of its arrangements.", "°C": [200, 300, 400], "forward": {"rev-vdW-DF2_zero_point_change_to_the_top_eV": -0.05, "rev-vdW-DF2_prefactor_over_the_top_at_300_°C_per_s": "1.4e+13", "log10_rate_constant_per_s": {"rev-vdW-DF2": [5.0, 6.5, 7.5], "r²SCAN+rVV10": [3.9, 5.6, 6.8], "optB88-vdW": [5.3, 6.7, 7.7], "RPBE": [5.1, 6.6, 7.6], "range": [1.4, 1.1, 0.9], "range_without_RPBE": [1.4, 1.1, 0.9]}}, "backward": {"rev-vdW-DF2_zero_point_change_to_the_top_eV": -0.02, "rev-vdW-DF2_prefactor_over_the_top_at_300_°C_per_s": "8.2e+11", "log10_rate_constant_per_s": {"rev-vdW-DF2": [8.6, 9.2, 9.6], "r²SCAN+rVV10": [9.2, 9.7, 10.1], "optB88-vdW": [8.3, 8.9, 9.4], "RPBE": [6.9, 7.8, 8.4], "range": [2.3, 1.9, 1.7], "range_without_RPBE": [0.9, 0.8, 0.7]}}, "from_the_gas": {"about": "Of an ideal gas that is trapped at every collision, and then either leaves or takes this step, on 15 sites a nm². It assumes a free way to where the path begins, which may be a ready hole in the layer, so the real chance may be orders of magnitude lower.", "collisions_per_site_and_s_at_10_Pa": [11000.0, 9600.0, 8900.0], "log10_chance_per_collision_if_the_way_in_is_free": {"rev-vdW-DF2": [0.0, 0.0, 0.0], "r²SCAN+rVV10": [0.0, 0.0, 0.0], "optB88-vdW": [0.0, 0.0, 0.0], "RPBE": [-0.7, -1.4, -2.0], "range": [0.7, 1.4, 2.0], "range_without_RPBE": [0.0, 0.0, 0.0]}}}, "in_rev-vdW-DF2": {"apart": {"AlH(CH3)2*": "Al to 4 Al and 1 Ru; C to 1 Al; H to 1 Al", "AlH(CH3)*": "Al to 4 Al and 1 Ru; H to 1 Al", "CH3*": "C to 1 Al"}, "along_the_path": {"before": {"eV_against_the_top_on_the_structures_mesh": -0.78, "parting_Al1–C6_Å": 2.13, "bonded": "Al to 4 Al and 1 Ru; C to 1 Al; H to 1 Al"}, "top": {"eV_against_the_top_on_the_structures_mesh": 0.0, "parting_Al1–C6_Å": 3.73, "bonded": "Al to 4 Al and 1 Ru; C to 2 Al; H to 1 Al"}, "after": {"eV_against_the_top_on_the_structures_mesh": -0.28, "parting_Al1–C6_Å": 4.93, "bonded": "Al to 4 Al and 1 Ru; C to 1 Al; H to 1 Al"}}, "at_the_top": {"bonds_to_the_slab_Å": {"Al1–Ru(s)": [2.46], "Al1–Al(s)": [2.58, 2.82, 2.94, 3.08], "C6–Al(s)": [2.2, 2.29], "H10–Al(s)": [1.75]}, "own_bonds_Å": {"Al1–C2": 1.96, "Al1–H10": 1.78}, "bader_charge_e": -0.37, "bader_charges_e": {"Al1": 1.91, "C2": -0.74, "C6": -0.85}, "work_function_eV": {"the_layer_alone": 5.1, "with_it": 4.9}, "wavenumbers_cm-1": "147i 70 83 106 158 172 190 223 241 352 364 576 613 627 642 653 1172 1173 1201 1332 1357 1369 1388 1394 2872 2898 2938 3007 3023 3025", "to_the_nearest_spectators_Å": ["H7–F(l) 2.51", "Al1–P(l) 4.20"], "structure_Å": "Al1 0.00 0.00 1.60; C2 0.64 0.17 3.44; H3 0.48 -0.78 3.97; H4 1.71 0.42 3.49; H5 0.08 0.96 3.97; C6 0.79 3.64 1.78; H7 1.57 3.05 2.28; H8 -0.20 3.37 2.20; H9 0.87 4.68 2.16; H10 -1.74 -0.36 1.76; Ru(s) 0.31 0.13 -0.84; Al(s) -0.05 2.47 0.01; Al(s) 2.59 0.54 0.02; Al(s) -2.01 -0.36 0.03; Al(s) 0.76 -2.19 0.00; Al(s) 1.44 4.58 -0.10; F(l) 4.00 2.98 1.66; P(l) 1.04 -4.07 1.78"}}, "doubts": ["Some of these results are doubtful; see the notes after them."], "notes_on_the_results": {"doubts": ["On PET-MAD 6 of 56 starts of AlH(CH3)2* broke up, so it may split where it reaches the slab, as most of those starts put it in a ready hole in the layer. Its state is only the lowest that stayed whole."]}, "run_times": ["a search for a fragment's layers with the learned potential PET-MAD (100 atoms): 693 s on 16 vCPUs (AMD EPYC).", "anneals by molecular dynamics, and relaxations with a learned potential, and not DFT (92 atoms): 126 s on one shared H100.", "relaxations with a learned potential, and not DFT (92 atoms): 1 s on one shared H100.", "rev-vdW-DF2 relaxation of a slab in our DFT code, 5 runs (92 atoms): 55 to 88 s each on 16 vCPUs (AMD EPYC).", "rev-vdW-DF2 single point on a slab in our DFT code, with a search for lower electronic states, 3 runs (92 to 102 atoms): 28 to 434 s each on 16 vCPUs (AMD EPYC, Intel Xeon).", "a search for a fragment's poses with the learned potential PET-MAD (94 atoms): 849 s on 16 vCPUs (AMD EPYC).", "a search for a step's saddles with the learned potential PET-MAD, 2 runs (94 to 102 atoms): 1,409 to 2,547 s each on 16 vCPUs (AMD EPYC).", "a search for a fragment's poses among spectators with the learned potential PET-MAD (102 atoms): 988 s on 16 vCPUs (Intel Xeon).", "rev-vdW-DF2 search for a saddle and its ends in our DFT code, with the learned potential PET-MAD choosing the steps (102 atoms): 1,152 s on 16 vCPUs (Intel Xeon).", "r²SCAN+rVV10 single point on a slab in our DFT code, with a search for lower electronic states, 2 runs (92 to 102 atoms): 206 to 382 s each on 16 vCPUs (AMD EPYC, Intel Xeon).", "optB88-vdW single point on a slab in our DFT code, with a search for lower electronic states, 2 runs (92 to 102 atoms): 58 to 177 s each on 16 vCPUs (AMD EPYC, Intel Xeon).", "RPBE single point on a slab in our DFT code, with a search for lower electronic states, 2 runs (92 to 102 atoms): 41 to 149 s each on 16 vCPUs (AMD EPYC, Intel Xeon).", "rev-vdW-DF2 force constants of an adsorbate by finite differences in our DFT code, 2 runs (102 atoms): 1,158 to 1,223 s each on 16 vCPUs (Intel Xeon)."]}